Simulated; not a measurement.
{"formula": "AgNbS2", "space_group": "P6_3/mmc", "property": "optical response and colour of a metal", "method": {"name": "r²SCAN", "program": "dft", "known_error": "In our tests on 21 metals, its reflectance near 633 nm missed the measured one by 4 percentage points in the median, but by 19 to 28 in copper, TiN and AuAl₂, and in an earlier test by 38 in VN."}, "notes": ["The spectrum is that of independent particles, without local fields or spin–orbit coupling. The free electrons' damping isn't calculated, but taken as 0.1 eV. The transitions between bands are smeared by 0.1 eV, and their lifetimes, which would smooth peaks and dips, are left out.", "A reflectance is a flat surface's at normal incidence, and the colour is that of its mirror reflection in daylight. They and ε are means over polarisations. The film is free-standing and has that mean ε, and the sunlight is AM1.5G. The sphere is far smaller than the wavelength, and a value for a range is a mean over photon energy. The dip is the lowest clear local minimum from 390 to 750 nm, and its place is only rough.", "r²SCAN puts the filled d bands of Ag too high, so any transitions from them begin too low, in a true metal by some tenths of an eV.", "The remaining notes are on the crystal's structure and ground state.", "r²SCAN puts Cu's and Ag's filled d levels too high, so such a compound's gap is typically 0.6 to 1.1 eV too narrow, and can close."], "caution": "Some of these results are doubtful; see the notes after them.", "structure": {"cell": {"a": 3.348, "c": 15.749}, "sites": [["Ag", "2a", 0, 0, 0], ["Nb", "2c", "1/3", "2/3", 0.25], ["S", "4e", 0, 0, 0.1518]], "relaxed_in": "r²SCAN", "starting_structure": "a calculated one, made by putting other elements into a structure from the Materials Project or the Crystallography Open Database and relaxing it with the learned potential PET-OMat"}, "values": {"unscreened_plasma_energy_of_free_electrons_eV": null, "polarisation_of_plasmon_and_onset": "none, as they are those of the mean ε", "lowest_plasmon_eV": null, "interband_onset_eV": 0.68, "reflectance_percent": {"450 nm": 31, "550 nm": 34, "633 nm": 42, "650 nm": 43}, "permittivity_at_633_nm": {"ε1": 8.1, "ε2": 14}, "dip_in_reflectance": {"wavelength_nm": 490, "reflectance_percent": 25}, "interband_ε2": {"0.5 eV": 0.01, "0.75 eV": 3.0, "1 eV": 11, "1.25 eV": 10, "1.5 eV": 11, "2 eV": 13, "3 eV": 8.4, "5 eV": 14}, "colour_CIELAB": {"L*": 66, "a*": 8, "b*": 6, "C*": 10}, "sunlight_absorbed_by_an_opaque_piece_percent": 62, "daylight_through_a_10_nm_film_percent": 44, "width_of_hyperbolic_range_eV": 0.0, "absorption_of_a_small_sphere_in_water_um2_per_um3": {"400 to 700 nm": 10, "700 to 1350 nm": 3.6}, "mean_interband_ε2_from_800_to_2500_nm": 7.5}, "ground_state": {"method": "r²SCAN", "program": "dft", "energy_above_hull_meV_per_atom": 0, "magnetic_order": "none"}, "notes_on_the_results": {"notes": ["In this method it is a semimetal, whose few free carriers depend on how the Fermi level is smeared. Their plasma energy comes out about 0.9 eV (0.9 across c and 0.8 along c), which is too rough to count as a value, and the plasmon gets none either.", "Up to 8 eV, the mean ε₂ of the transitions between bands has local peaks of 14 at 1.9 eV, 12 at 3.7 eV, 14 at 5.0 eV and 10 at 6.1 eV. It first reaches 1 at 0.68 eV.", "At 633 nm, depending on the polarisation, it reflects 41% across c and 44% along c, a contrast of 3 points.", "Between 0.5 and 5 eV, a small sphere of it in water absorbs with its most prominent peak at 4.17 eV, where its cross-section for each volume is 42 μm² per μm³ and ε is −0.32 + 6.3i for the polarisation that absorbs most. The sphere's plasmon needs ε₁ near −3.5 and a small ε₂.", "From 5.28 eV to 6.02 eV, ε₁ is negative for one polarisation and positive for another, and that is the widest of several such stretches. But to count as hyperbolic it has to be larger in size than ε₂ in both, and no such range is 0.05 eV wide. Within that stretch it comes nearest at 5.72 eV, where ε is −2.2 + 6.8i across c and 4.9 + 9.7i along c."]}, "run_times": {"this_property": ["r²SCAN single point with independent-particle optics (8 atoms, 507 k-points, 99 bands, k·p interpolation between the k-points): 47 s on 4 vCPUs (AMD EPYC)."]}}